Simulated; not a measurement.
{"formula": "La2PdSb2", "space_group": "P6_3mc", "property": "relaxed structure and formation energy", "method": {"name": "r²SCAN+rVV10", "program": "dft"}, "notes": ["A learned potential took the relaxation's first steps, and DFT finished it. No distortion of lower symmetry was looked for, except any that an order of spins or orbitals brings, so the crystal may be unstable against one.", "The values with spin–orbit coupling rest on a further run, with no atom moved. All the others leave it out.", "The hull is built from a list of measured and predicted phases of these elements, in the same method. Most of those were relaxed by a learned potential and then loosely by DFT, which in a few left the potential's cell as it was.", "In our tests the cohesive energies of 22 transition metals missed by 0.4 eV per atom on average, and a compound carries its elements' errors in proportion.", "A label such as La1 counts that element's sites, in the structure's order.", "The formation energy is relative to double hcp La, fcc Pd (ferromagnetic in r²SCAN+rVV10, unlike the real metal; the moments lower that metal by about 10 meV per Pd atom) and rhombohedral Sb.", "Our list of phases has no other structure of this formula, so none was compared."], "caution": "Some of these results are doubtful; see the notes after them.", "values": {"formation_energy_eV_per_atom": -1.365, "energy_above_hull_meV_per_atom": 1, "cohesive_energy_eV_per_atom": 5.06, "band_gap_eV": 0.0, "states_at_fermi_level_per_eV_per_atom": 0.11, "unenhanced_sommerfeld_coefficient_mJ_per_K2_per_mol_of_atoms": 0.26, "density_g_per_cm3": 7.18, "volume_Å3_per_atom": 29.05, "magnetic_order": "none", "formation_energy_with_spin_orbit_eV_per_atom": -1.365, "band_gap_with_spin_orbit_eV": 0.0, "states_at_fermi_level_with_spin_orbit_per_eV_per_atom": 0.12, "dimensions_of_bonding": 3, "is_polar": true, "nearest_neighbours_Å": {"Pd–Sb": 2.67, "La–Sb": 3.26}, "neighbours": {"La1": "6 Sb (3 at 3.26 and 3 at 3.38 Å) and 3 Pd at 3.31 Å", "La2": "6 Sb (3 at 3.27 and 3 at 3.34 Å) and 3 Pd at 3.40 Å", "Pd": "3 Sb at 2.67 Å and 6 La (3 at 3.31 and 3 at 3.40 Å)", "Sb1": "6 La (3 at 3.26 and 3 at 3.27 Å) [octahedron]", "Sb2": "3 Pd at 2.67 Å and 6 La (3 at 3.34 and 3 at 3.38 Å)"}, "lowest_mixture_of_other_formulas": [{"formula": "LaPdSb", "space_group": "P6_3/mmc", "share_of_atoms": 0.6, "formation_energy_eV_per_atom": -1.263, "structure_is_from": "the Materials Project"}, {"formula": "LaSb", "space_group": "Fm-3m", "share_of_atoms": 0.4, "formation_energy_eV_per_atom": -1.52, "structure_is_from": "the Materials Project"}], "energy_above_that_mixture_meV_per_atom": 1}, "structure": {"cell": {"a": 4.62, "c": 15.713}, "sites": [["La", "2b", "1/3", "2/3", 0], ["La", "2b", "1/3", "2/3", 0.2598], ["Pd", "2a", 0, 0, 0.1252], ["Sb", "2a", 0, 0, 0.3805], ["Sb", "2b", "1/3", "2/3", 0.632]], "relaxed_in": "r²SCAN+rVV10", "before_relaxation": {"source": "a calculated one, made by putting other elements into a structure from the Materials Project or the Crystallography Open Database and relaxing it with the learned potential PET-OMat", "space_group": "P6_3mc", "cell": {"a": 4.651, "c": 15.715}, "sites": [["La", "2b", "1/3", "2/3", 0], ["La", "2b", "1/3", "2/3", 0.2615], ["Pd", "2a", 0, 0, 0.1238], ["Sb", "2a", 0, 0, 0.3815], ["Sb", "2b", "1/3", "2/3", 0.6338]]}}, "notes_on_the_results": {"notes": ["The states at the Fermi level are averaged over about 0.1 eV. Its bands overlap so little that this average may be what gives it most of them, so they and the Sommerfeld coefficient are only rough.", "No lower state came from starting with parallel spins.", "It has no gap, as the valence and conduction bands overlap, by at least 0.19 eV.", "With spin–orbit coupling it has no gap, as the valence and conduction bands overlap by at least 0.29 eV. Without it there is none, as they overlap by at least 0.19 eV. The two overlaps come from different k-points, so a change in them needn't all be the coupling's.", "Its bands, in r²SCAN+rVV10, touch or overlap only slightly, and that functional can close a real gap."], "on_the_method": {"known_error": "On compounds with a large volume per atom in our tests, it missed measured formation enthalpies by 0.06 eV per atom and volumes by 1.7% on average. Its competing phases and elements may have used any of our builds. Put on one zero, their energies agreed within 0.13 meV per atom in nine of ten, but about one magnetic run in fifty ended in another state."}}, "run_times": {"relaxation_and_ground_state": ["The learned potential PET-MAD, first guess at the structure, which DFT may not use (10 atoms): 13 s on 4 vCPUs (AMD EPYC).", "r²SCAN+rVV10 single point, 4 runs (10 atoms): from 16 s (192 k-points, light settings) to 25 s (192 k-points, spin-polarised, light settings) on 4 vCPUs (AMD EPYC), summing to 84 s.", "r²SCAN+rVV10 relaxation, 3 runs (10 atoms): from 15 s (192 k-points, 4 steps) to 34 s (484 k-points, 7 steps) on 16 vCPUs (AMD EPYC), summing to 75 s.", "r²SCAN+rVV10 single point with band energies, 2 runs (10 atoms, 243 k-points): 21 s (bands at 90 k-points) and 23 s (bands at 226 k-points) on 16 vCPUs (AMD EPYC).", "r²SCAN+rVV10 single point with band energies (10 atoms, 243 k-points, bands at 13 k-points): 20 s on 4 vCPUs (AMD EPYC).", "r²SCAN+rVV10 single point with density of states (10 atoms, 98 k-points, 784-point k-mesh for the density of states): 13 s on 16 vCPUs (AMD EPYC).", "r²SCAN+rVV10+SOC single point with density of states (10 atoms, 98 k-points, 784-point k-mesh for the density of states): 32 s on 16 vCPUs (AMD EPYC).", "r²SCAN+rVV10+SOC single point with band energies (10 atoms, 98 k-points, bands at 10 k-points): 21 s on 16 vCPUs (AMD EPYC).", "Together these used 57 vCPU-minutes."]}}